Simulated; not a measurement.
{"formula": "Sr2Ir4ZnGe3", "space_group": "P-4m2", "property": "optical response and colour of a metal", "method": {"name": "r²SCAN", "program": "dft", "known_error": "In our tests on 21 metals, its reflectance near 633 nm missed the measured one by 4 percentage points in the median, but by 19 to 28 in copper, TiN and AuAl₂, and in an earlier test by 38 in VN."}, "notes": ["The spectrum is that of independent particles, without local fields or spin–orbit coupling. The free electrons' damping isn't calculated, but taken as 0.1 eV. The transitions between bands are smeared by 0.1 eV, and their lifetimes, which would smooth peaks and dips, are left out.", "A reflectance is a flat surface's at normal incidence, and the colour is that of its mirror reflection in daylight. They and ε are means over polarisations. The film is free-standing and has that mean ε, and the sunlight is AM1.5G. The sphere is far smaller than the wavelength, and a value for a range is a mean over photon energy.", "The lowest plasmon is taken as the first energy at which ε₁ rises through zero with an ε₂ under 2, or under 5 if that zero is sharp. The strongest peak of energy loss can lie far higher. Over 8 eV ε₁ often grazes zero, so the plasmon can be many eV wide, and another zero could have counted. Its energy hasn't been tested against measurement."], "structure": {"cell": {"a": 4.254, "c": 10.307}, "sites": [["Sr", "2g", 0, 0.5, 0.2518], ["Ir", "1a", 0, 0, 0], ["Ir", "1b", 0.5, 0.5, 0], ["Ir", "2g", 0, 0.5, 0.6308], ["Zn", "1c", 0.5, 0.5, 0.5], ["Ge", "1d", 0, 0, 0.5], ["Ge", "2g", 0, 0.5, 0.874]], "relaxed_in": "r²SCAN", "starting_structure": "a calculated one from the Alexandria database"}, "values": {"unscreened_plasma_energy_of_free_electrons_eV": 3.56, "least_unscreened_plasma_energy_over_polarisations_eV": 2.9, "polarisation_of_plasmon_and_onset": "across c", "lowest_plasmon_eV": 14.52, "interband_onset_eV": null, "reflectance_percent": {"450 nm": 55, "550 nm": 54, "633 nm": 53, "650 nm": 53}, "permittivity_at_633_nm": {"ε1": 2.4, "ε2": 19}, "interband_ε2": {"0.5 eV": 57, "0.75 eV": 43, "1 eV": 30, "1.25 eV": 27, "1.5 eV": 22, "2 eV": 20, "3 eV": 10, "5 eV": 5.2}, "colour_CIELAB": {"L*": 79, "a*": 0, "b*": 1, "C*": 1}, "sunlight_absorbed_by_an_opaque_piece_percent": 43, "daylight_through_a_10_nm_film_percent": 23, "width_of_hyperbolic_range_eV": 0.0, "absorption_of_a_small_sphere_in_water_um2_per_um3": {"400 to 700 nm": 18, "700 to 1350 nm": 5.2}, "mean_interband_ε2_from_800_to_2500_nm": 34}, "ground_state": {"method": "r²SCAN", "program": "dft", "energy_above_hull_meV_per_atom": 7, "magnetic_order": "none"}, "notes_on_the_results": {"notes": ["The free electrons' plasma energy is 3.56 eV (3.9 across c and 2.9 along c). The plasmon is given for light polarised across c, where the crystal conducts best. That polarisation's ε₁ first rises through zero at 0.91 eV, but with an ε₂ of 19 that is too damped to count as a plasmon. The lowest zero that is sharp, or has little loss, is the plasmon at 14.52 eV.", "Up to 8 eV, the mean ε₂ of the transitions between bands has a local peak of 57 at 0.6 eV. For light polarised across c, the ε₂ of the transitions between bands is already over 1 at 0.3 eV, the lowest energy that is looked at, so no onset is given. A clear window, in which it stays under 1 just above the plasmon, is looked for only where the plasmon lies under 5 eV.", "At 633 nm, by axis, ε is 6.0 + 22i across c and −4.8 + 14i along c. Depending on the polarisation, it reflects 52% across c and 56% along c, a contrast of 4 points.", "The absorption of a small sphere of it in water has no strong, clear peak between 0.5 and 5 eV, but rises to 65 μm² per μm³ by 5 eV. The sphere's plasmon needs ε₁ near −3.5 and a small ε₂.", "From 0.92 eV to 2.13 eV, ε₁ is negative for one polarisation and positive for another, and that is the widest of several such stretches. But to count as hyperbolic it has to be larger in size than ε₂ in both, and no such range is 0.05 eV wide. Within that stretch it comes nearest at 1.48 eV, where ε is 8.9 + 22i across c and −13 + 24i along c."]}, "run_times": {"this_property": ["r²SCAN single point with independent-particle optics (10 atoms, 294 k-points, 147-point k-mesh for the optics, 160 bands, k·p interpolation between the k-points): 2.1 min on 4 vCPUs (AMD EPYC)."]}}